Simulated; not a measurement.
{"formula": "WP3O9", "space_group": "Cc", "property": "spontaneous polarisation and its reversal", "method": {"name": "r²SCAN+U (U = 3 eV on W), by the Berry phase along a path from a relaxed non-polar structure, at 0 K", "program": "The DFT code, with our own scripts for that structure, the path, the branch and the barrier", "known_error": "In our tests on 22 ferroelectric phases, the polarisation at 0 K was typically 28% from the one measured at finite temperature and usually too high, by half or more in all five with barriers under 5 meV per atom. At worst it was 6.6 times the measured one in SrBi₂Ta₂O₉ and 3.5 times in Sn₂P₂S₆, or 1.9 and 2.3 times other published values, which we took up only after seeing those misses. No measurement tests the barrier or the field."}, "notes": ["The reference was relaxed with its symmetry held, and is given with its own axes, origin and order of sites.", "The reference is the top of the path. Another route could be easier.", "The search went on to far references, which take a large shear, or a shift of over 1.2 Å for some atom or 0.56 Å as a root mean square.", "Of four far references that were found, DFT was given only the one that a learned potential, PET-OMat, chose after relaxing each itself. No value here is the potential's.", "References were sought only in the crystal's primitive cell. An antipolar order that needs a larger cell wasn't tried, and could lie far lower, even below the crystal.", "The values leave out spin–orbit coupling.", "The remaining notes are on the crystal's structure and ground state.", "The gap in r²SCAN+U may be too narrow, but a U on Mo or W can also open a gap in a crystal that is really a metal.", "The magnetic orders were compared without spin–orbit coupling, which is strong on W, and can change which is lowest.", "r²SCAN+U can choose the wrong magnetic order, or give one to a crystal that really has none."], "caution": "The crystal's structure or ground state is in some doubt; see the notes after the results.", "values": {"spontaneous_polarisation_μC_per_cm2": 0, "switching_barrier_upper_bound_meV_per_atom": 4.0, "polar_well_depth_upper_bound_meV_per_atom": 4.0, "ideal_switching_field_upper_bound_MV_per_cm": null, "reference_band_gap_eV": 3.58, "reference_energy_above_the_crystal_meV_per_atom": 4.0, "reference_structure": {"space_group": "C2/c", "cell": {"a": 13.621, "b": 6.717, "c": 9.582, "beta": 126.48}, "sites": [["W", "4c", 0.25, 0.25, 0], ["P", "4e", 0, 0.4402, 0.25], ["P", "8f", 0.1076, 0.0966, 0.1758], ["O", "4a", 0, 0, 0], ["O", "8f", 0.0467, 0.3009, 0.1677], ["O", "8f", 0.1031, 0.4475, 0.8995], ["O", "8f", 0.1334, 0.0221, 0.8253], ["O", "8f", 0.213, 0.1371, 0.1708]]}}, "structure": {"cell": {"a": 13.586, "b": 6.64, "c": 9.646, "beta": 127.06}, "sites": [["W", "4a", 0, 0.2383, 0], ["P", "4a", 0.1435, 0.1034, 0.8269], ["P", "4a", 0.2435, 0.4339, 0.7337], ["P", "4a", 0.3557, 0.0871, 0.6724], ["O", "4a", 0.0376, 0.1195, 0.8344], ["O", "4a", 0.1278, 0.0353, 0.1939], ["O", "4a", 0.1551, 0.4217, 0.0962], ["O", "4a", 0.1728, 0.3214, 0.795], ["O", "4a", 0.2678, 0.0561, 0.0116], ["O", "4a", 0.2663, 0.2692, 0.6355], ["O", "4a", 0.361, 0.4888, 0.3925], ["O", "4a", 0.3913, 0.0194, 0.3322], ["O", "4a", 0.457, 0.1587, 0.6669]], "relaxed_in": "r²SCAN+U (U = 3 eV on W)", "starting_structure": "a calculated one from the Alexandria database"}, "ground_state": {"method": "r²SCAN+U", "program": "dft", "energy_above_hull_meV_per_atom": 0, "magnetic_order": "ferromagnetic", "kind_of_order_is_decided_in_this_method": false}, "notes_on_the_results": {"notes": ["The polarisation is under 0.3 μC/cm², which the calculation doesn't resolve, and is given as 0. The polarisation is the change from the reference, a non-polar structure halfway to the reversed crystal, on the one branch that the Berry phase follows over 7 points of a path from there to the crystal, which are interpolated and not relaxed. It is the charge that this route carries, and one that moves other atoms, or turns whole molecules, can give another size or the opposite sign.", "No switching field is given, since the polarisation is under 1 μC/cm².", "The path has a gap at every point that was calculated.", "A far one, in space group C2/c, lies 262 meV per atom above the crystal. It gives no polarisation, since its moments aren't the crystal's.", "The remaining notes are on the crystal's structure and ground state.", "The magnetic order is undecided, since the lowest states are too close to rank with confidence.", "The gap depends on the order: in r²SCAN+U and on the same k-points, another state, with opposed spins and no net moment, has a gap that is 0.17 eV wider."]}, "run_times": {"this_property": ["r²SCAN+U relaxation, 3 runs (26 atoms, 36 k-points, spin-polarised): from 23 s (7 steps) to 34 s (14 steps) on 16 vCPUs (AMD EPYC), summing to 83 s.", "r²SCAN+U single point, 2 runs (26 atoms, spin-polarised): 21 s (135 k-points) and 23 s (120 k-points) on 16 vCPUs (AMD EPYC).", "r²SCAN+U single point with band energies, 5 runs (26 atoms, spin-polarised): from 14 s (135 k-points, bands at 30 k-points) to 39 s (120 k-points, bands at 62 k-points) on 16 vCPUs (AMD EPYC), summing to 2.1 min.", "r²SCAN+U single point with Berry-phase polarisation, 7 runs (26 atoms, 4×4×4 k-mesh, spin-polarised): 12 to 23 s each on 16 vCPUs (AMD EPYC), summing to 2.3 min.", "The learned potential PET-OMat, screening of polarisation-switching paths (26 atoms, 4 paths): 49 s on 4 vCPUs (AMD EPYC).", "Together these used 1.8 vCPU-hours."]}}